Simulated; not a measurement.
{"material": "amorphous SiO₂/largely crystalline HfO₂ with an oxide layer of 50% Ba and 50% Th", "family": "dipole layers between amorphous silica and largely crystalline hafnia", "design": {"dopant": "Ba", "codopant": "Th", "share": 50}, "added_cations_1e14_per_cm2": {"Ba": 3.63, "Th": 3.63}, "method": "Learned potentials made this structure. NEP89 quenched the two films, and PET-MAD relaxed them, and then, with every mass set to 25 u, melted the middle of the stack at 5000 K, held it at 3200 K for 4.5 ps, cooled it to 1400 K in 9 ps and then to 100 K, and relaxed it. r²SCAN at 500 eV (PAW, Γ point, dipole correction) then relaxed it for up to 12 steps, towards 0.12 eV/Å. Atoms tagged 0 stayed where the potentials put them, and those tagged 2 moved as one body. The undoped stacks' and crystalline oxides' values were calculated beforehand in the DFT code, with the same PAW files. A threshold shift is the vacuum step of a blank, which is the same stack with a layer of HfO₂, less this stack's.", "check_against_measurements": "This method missed its check: for six elements, differences between mean shifts were 0.32 V off, where 0.25 was allowed and predicting no change gives 0.44. That supports a large change's direction, and not its size. The other quantities are unchecked. No measured shift was compared for Ba. No measured shift was compared for Th.", "limits": "There is no silicon channel, gate metal or fixed charge, and the layer was put at the interface by hand. The potentials have no explicit long-range electrostatics. PET-MAD's energies favour large dipoles more than r²SCAN's do, so it probably exaggerates differences between layers. The slab's free faces can set its gap. The melt's height is fixed by an assumed volume for each oxide, which the added thickness mostly repeats.", "note": "This is one small glass. Its step scatters from glass to glass by 0.6 to 1.2 V, depending on the layer, so only the mean of many is a prediction. A state's shares are as the DFT code divides it among the atoms, and another division would give other shares.", "zero_of_the_shifts": "The blank only adds HfO₂ to HfO₂, which should shift nothing, yet its vacuum step lies 0.26 ± 0.05 V from that of the stack with no layer, for an unknown cause. So the zero of these shifts is unsure by about that much, and those from the blank were mostly more negative than the measured ones.", "threshold_shift_of_all_cells_V": {"mean": -1.018, "standard_error": 0.074, "cells": 128, "mean_from_the_stack_with_no_layer": -0.753}, "r2SCAN": {"vacuum_step_hafnia_less_silica_eV": -0.157, "slab_gap_eV": 3.558, "highest_filled_state_shares": {"O": 0.94, "Si": 0.0, "Hf": 0.05, "Th": 0.01, "Ba": 0.0}, "lowest_empty_state_shares": {"O": 0.5, "Si": 0.02, "Hf": 0.01, "Th": 0.34, "Ba": 0.13}, "threshold_shift_V": -0.617, "largest_force_left_eV_per_angstrom": 0.094, "dopants": {"Ba": {"effective_coordination_number": 5.07, "oxygen_bond_angstrom": 2.633, "share_of_its_oxygens_on_Si": 0.6, "share_of_its_oxygens_on_Hf": 0.45}, "Th": {"effective_coordination_number": 5.34, "oxygen_bond_angstrom": 2.306, "share_of_its_oxygens_on_Si": 0.33, "share_of_its_oxygens_on_Hf": 0.61}}, "Si_O_Si_bridges": 41, "oxygens_on_one_Si": 14, "O_O_bonds": 0}, "structure_from_the_learned_potentials": {"cell_angstrom": [10.5, 10.5, 30.0], "elements": "O O O O O O Si O O O O Si O Si O O O O O O Si Si O O O Si O O Si Si O O Si O O O Si Si O O O Si O Si O Si O O O O O Si Si Si O O Si Si O Si O Si O Si O O O Si O O O Si O O O Hf O O O Hf Hf Hf O O O Hf Hf O O O O O O O O O O O Hf O O Hf O Hf O Hf O O Hf Hf O O Hf O O Hf Hf Hf O O O O O Hf Hf Hf O O O O O O Hf O O O Hf Hf O O Hf Hf O O O Th Ba Ba O O Th O O O Ba O O O Ba O Th O O Th", "tags": "10001101011011010100010001101011110100110100101110011000110110110010001012112222121121221212222111111221211221212112211222212111121221121112221211111111111111111111", "positions_angstrom": [[0.148, 7.561, 10.414], [0.661, 9.747, 8.258], [6.392, 0.08, 5.994], [7.056, 6.276, 7.883], [0.265, 3.124, 15.052], [6.843, 4.185, 9.84], [3.548, 4.322, 8.505], [9.986, 1.352, 13.338], [1.014, 5.761, 5.636], [1.608, 9.576, 10.8], [8.371, 7.645, 13.065], [2.032, 4.522, 5.934], [2.673, 7.242, 11.307], [6.019, 9.068, 9.901], [0.21, 8.219, 6.14], [8.552, 2.168, 9.575], [8.786, 9.761, 6.983], [3.572, 5.538, 9.567], [6.623, 9.384, 8.408], [3.448, 2.837, 9.153], [7.683, 5.137, 8.814], [4.414, 8.163, 13.945], [4.848, 4.446, 7.536], [6.923, 8.059, 6.058], [3.56, 4.6, 5.283], [10.216, 6.249, 9.598], [7.704, 3.438, 14.704], [0.083, 6.417, 8.047], [1.958, 9.506, 9.18], [8.781, 2.547, 8.008], [5.305, 10.289, 10.565], [2.088, 1.608, 13.767], [1.286, 8.092, 11.438], [5.77, 7.839, 13.01], [0.452, 0.403, 5.88], [8.837, 3.732, 11.668], [10.4, 6.648, 6.437], [6.131, 1.59, 6.561], [0.382, 4.983, 10.39], [7.26, 8.608, 10.898], [1.228, 3.154, 5.486], [10.282, 4.494, 11.829], [7.602, 1.926, 7.12], [0.953, 1.858, 6.446], [2.64, 8.06, 8.868], [5.069, 4.354, 5.929], [8.64, 6.009, 9.794], [5.031, 7.717, 9.868], [6.815, 2.208, 11.672], [2.431, 1.623, 7.056], [10.278, 2.245, 7.501], [0.73, 2.414, 13.684], [7.711, 3.06, 10.664], [3.51, 1.493, 8.248], [5.62, 2.829, 5.609], [5.017, 1.381, 7.714], [7.145, 8.598, 12.5], [6.587, 3.728, 15.837], [8.871, 6.285, 5.95], [3.544, 7.13, 9.901], [0.846, 3.461, 12.426], [7.275, 6.494, 6.292], [7.207, 4.749, 16.963], [9.864, 7.158, 13.559], [2.263, 4.556, 7.546], [8.531, 4.134, 7.876], [3.663, 6.745, 14.299], [10.399, 9.663, 6.813], [6.222, 5.468, 5.537], [3.064, 0.186, 9.057], [5.142, 8.548, 15.388], [7.186, 9.444, 6.873], [5.266, 9.061, 18.866], [4.046, 10.269, 24.705], [4.011, 6.649, 20.972], [9.106, 8.05, 20.554], [9.283, 2.622, 22.704], [7.542, 7.829, 24.66], [7.548, 10.271, 24.708], [5.794, 3.87, 24.288], [5.775, 2.794, 20.533], [7.545, 1.211, 23.183], [1.696, 8.342, 16.631], [7.529, 1.628, 21.048], [4.044, 2.576, 24.655], [0.693, 0.492, 19.049], [4.049, 6.456, 23.182], [9.296, 0.092, 22.894], [8.775, 7.201, 18.652], [4.043, 5.019, 24.713], [9.912, 9.516, 19.358], [2.289, 2.616, 22.702], [0.549, 5.016, 24.717], [9.29, 7.87, 22.702], [5.798, 0.093, 22.89], [5.561, 1.367, 19.097], [9.763, 4.878, 17.991], [3.45, 9.326, 13.455], [2.194, 3.108, 20.62], [5.914, 6.413, 19.09], [0.403, 3.999, 20.795], [5.798, 9.121, 24.28], [5.791, 2.619, 22.699], [3.98, 5.374, 19.218], [7.544, 5.021, 24.717], [9.317, 2.837, 20.62], [6.106, 2.241, 16.336], [0.539, 2.574, 24.658], [9.292, 3.871, 24.292], [5.849, 7.944, 20.549], [5.797, 5.34, 22.898], [4.09, 1.505, 21.129], [7.545, 6.459, 23.187], [2.582, 7.021, 18.855], [3.125, 3.238, 16.33], [2.299, 9.118, 24.28], [0.549, 6.453, 23.185], [3.999, 0.128, 19.662], [9.682, 1.995, 18.849], [2.305, 7.865, 22.695], [7.538, 2.578, 24.66], [4.052, 7.827, 24.653], [9.297, 5.344, 22.905], [2.428, 7.989, 20.63], [4.045, 1.207, 23.18], [7.724, 5.46, 18.793], [0.531, 7.239, 20.889], [7.613, 3.957, 20.086], [0.594, 1.397, 20.995], [0.554, 7.824, 24.652], [4.126, 9.189, 21.063], [2.297, 5.338, 22.895], [9.296, 9.122, 24.285], [2.239, 4.365, 18.902], [7.425, 9.177, 20.548], [0.547, 10.265, 24.711], [3.467, 5.183, 15.574], [4.413, 2.208, 17.433], [4.041, 4.045, 20.843], [2.294, 0.09, 22.891], [0.544, 1.206, 23.185], [2.295, 3.87, 24.288], [0.568, 8.119, 12.902], [5.798, 7.868, 22.695], [0.742, 0.902, 17.11], [0.805, 3.246, 17.187], [7.066, 6.814, 15.339], [1.162, 10.012, 14.844], [10.088, 5.708, 12.877], [5.378, 4.533, 15.11], [0.451, 6.781, 17.551], [3.892, 0.264, 17.405], [1.529, 5.383, 16.233], [9.832, 7.25, 15.156], [3.706, 0.941, 11.892], [2.52, 1.776, 19.061], [7.621, 6.632, 21.021], [7.281, 10.01, 13.284], [7.663, 0.145, 18.486], [5.115, 3.744, 18.62], [7.861, 1.622, 13.528], [2.215, 9.598, 19.376], [4.193, 6.086, 17.099], [3.814, 8.447, 17.209]]}, "structure_after_r2SCAN": {"cell_angstrom": [10.5, 10.5, 30.0], "elements": "O O O O O O Si O O O O Si O Si O O O O O O Si Si O O O Si O O Si Si O O Si O O O Si Si O O O Si O Si O Si O O O O O Si Si Si O O Si Si O Si O Si O Si O O O Si O O O Si O O O Hf O O O Hf Hf Hf O O O Hf Hf O O O O O O O O O O O Hf O O Hf O Hf O Hf O O Hf Hf O O Hf O O Hf Hf Hf O O O O O Hf Hf Hf O O O O O O Hf O O O Hf Hf O O Hf Hf O O O Th Ba Ba O O Th O O O Ba O O O Ba O Th O O Th", "tags": "10001101011011010100010001101011110100110100101110011000110110110010001012112222121121221212222111111221211221212112211222212111121221121112221211111111111111111111", "positions_angstrom": [[0.26, 7.424, 10.45], [0.661, 9.747, 8.258], [6.392, 0.08, 5.994], [7.056, 6.276, 7.883], [0.5, 2.993, 15.031], [6.87, 4.182, 9.868], [3.548, 4.322, 8.505], [10.229, 1.188, 13.334], [1.014, 5.761, 5.636], [1.612, 9.53, 10.79], [8.605, 7.6, 12.984], [2.032, 4.522, 5.934], [2.819, 7.26, 11.305], [6.088, 8.951, 9.885], [0.21, 8.219, 6.14], [8.54, 2.151, 9.566], [8.786, 9.761, 6.983], [3.568, 5.524, 9.565], [6.623, 9.384, 8.408], [3.448, 2.837, 9.153], [7.683, 5.137, 8.814], [4.731, 8.078, 13.97], [4.848, 4.446, 7.536], [6.923, 8.059, 6.058], [3.56, 4.6, 5.283], [10.25, 6.169, 9.599], [8.042, 3.37, 14.666], [0.083, 6.417, 8.047], [1.976, 9.499, 9.184], [8.781, 2.547, 8.008], [5.303, 10.107, 10.572], [2.327, 1.549, 13.709], [1.396, 8.036, 11.424], [6.015, 7.741, 12.951], [0.452, 0.403, 5.88], [8.909, 3.616, 11.686], [10.4, 6.648, 6.437], [6.131, 1.59, 6.561], [0.379, 4.84, 10.315], [7.39, 8.533, 10.81], [1.228, 3.154, 5.486], [10.377, 4.372, 11.8], [7.602, 1.926, 7.12], [0.953, 1.858, 6.446], [2.704, 8.068, 8.863], [5.069, 4.354, 5.929], [8.665, 5.99, 9.786], [5.145, 7.584, 9.789], [6.833, 2.184, 11.695], [2.431, 1.623, 7.056], [10.278, 2.245, 7.501], [0.935, 2.297, 13.654], [7.724, 3.037, 10.68], [3.51, 1.493, 8.248], [5.62, 2.829, 5.609], [5.017, 1.381, 7.714], [7.359, 8.52, 12.422], [6.915, 3.576, 15.814], [8.871, 6.285, 5.95], [3.618, 7.12, 9.874], [0.945, 3.335, 12.373], [7.275, 6.494, 6.292], [7.524, 4.576, 16.95], [10.062, 7.063, 13.529], [2.263, 4.556, 7.546], [8.531, 4.134, 7.876], [4.004, 6.645, 14.326], [10.399, 9.663, 6.813], [6.222, 5.468, 5.537], [3.064, 0.186, 9.057], [5.545, 8.424, 15.38], [7.186, 9.444, 6.873], [5.67, 8.89, 18.84], [4.456, 10.112, 24.682], [4.41, 6.492, 20.952], [9.504, 7.89, 20.545], [9.692, 2.466, 22.681], [7.952, 7.672, 24.637], [7.958, 10.115, 24.685], [6.203, 3.713, 24.265], [6.179, 2.635, 20.508], [7.955, 1.055, 23.16], [2.038, 8.201, 16.627], [7.937, 1.466, 21.014], [4.454, 2.42, 24.632], [1.096, 0.328, 19.029], [4.458, 6.3, 23.159], [9.705, -0.064, 22.871], [9.159, 7.054, 18.631], [4.453, 4.863, 24.69], [10.334, 9.34, 19.341], [2.698, 2.459, 22.68], [0.958, 4.859, 24.695], [9.7, 7.713, 22.679], [6.207, -0.063, 22.868], [5.954, 1.208, 19.065], [10.122, 4.717, 17.982], [3.772, 9.273, 13.55], [2.605, 2.943, 20.602], [6.301, 6.234, 19.081], [0.811, 3.829, 20.799], [6.208, 8.965, 24.257], [6.201, 2.463, 22.677], [4.377, 5.213, 19.193], [7.953, 4.864, 24.694], [9.719, 2.688, 20.605], [6.449, 2.068, 16.249], [0.948, 2.417, 24.635], [9.702, 3.714, 24.269], [6.248, 7.776, 20.524], [6.207, 5.184, 22.875], [4.484, 1.35, 21.101], [7.955, 6.303, 23.165], [2.999, 6.875, 18.826], [3.481, 3.079, 16.307], [2.709, 8.962, 24.258], [0.959, 6.297, 23.162], [4.405, -0.037, 19.652], [10.095, 1.838, 18.833], [2.714, 7.709, 22.673], [7.948, 2.421, 24.638], [4.462, 7.67, 24.63], [9.707, 5.187, 22.882], [2.834, 7.825, 20.612], [4.455, 1.051, 23.157], [8.114, 5.302, 18.771], [0.937, 7.082, 20.85], [8.008, 3.794, 20.057], [1.001, 1.229, 20.965], [0.964, 7.668, 24.629], [4.534, 9.032, 21.051], [2.707, 5.181, 22.872], [9.706, 8.966, 24.262], [2.628, 4.205, 18.893], [7.83, 9.011, 20.544], [0.956, 10.108, 24.688], [3.797, 5.04, 15.567], [4.766, 2.04, 17.419], [4.453, 3.892, 20.82], [2.703, -0.067, 22.869], [0.954, 1.049, 23.162], [2.704, 3.713, 24.265], [0.768, 8.033, 12.918], [6.208, 7.712, 22.673], [1.101, 0.749, 17.077], [1.171, 3.087, 17.158], [7.327, 6.581, 15.239], [1.499, 9.896, 14.848], [10.24, 5.614, 12.819], [5.695, 4.35, 15.068], [0.807, 6.631, 17.582], [4.275, 0.096, 17.374], [1.876, 5.226, 16.242], [10.025, 7.117, 15.123], [4.116, 0.992, 12.05], [2.918, 1.617, 19.018], [8.035, 6.466, 20.99], [7.481, 9.964, 13.145], [8.06, -0.016, 18.516], [5.485, 3.569, 18.578], [8.112, 1.559, 13.48], [2.616, 9.44, 19.369], [4.578, 5.921, 17.061], [4.166, 8.303, 17.193]]}, "run_times": ["melt and quench of 2 cells with the learned potential PET-MAD, 64 runs (164 atoms): 2,105 to 6,146 s each on 4 vCPUs (AMD EPYC, Intel Xeon).", "r²SCAN relaxation, 128 runs (164 atoms): 163 to 2,644 s each on 16 vCPUs (AMD EPYC, Intel Xeon).", "HSE06 single point, 4 runs (164 atoms): 470 to 730 s each on 16 vCPUs (AMD EPYC, Intel Xeon)."]}